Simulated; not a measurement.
{"formula": "V5MoRu2", "space_group": "I4/mmm", "property": "optical response and colour of a metal", "method": {"name": "r²SCAN", "program": "dft", "known_error": "In our tests on 21 metals, its reflectance near 633 nm missed the measured one by 4 percentage points in the median, but by 19 to 28 in copper, TiN and AuAl₂, and in an earlier test by 38 in VN."}, "notes": ["The spectrum is that of independent particles, without local fields or spin–orbit coupling. The free electrons' damping isn't calculated, but taken as 0.1 eV. The transitions between bands are smeared by 0.1 eV, and their lifetimes, which would smooth peaks and dips, are left out.", "A reflectance is a flat surface's at normal incidence, and the colour is that of its mirror reflection in daylight. They and ε are means over polarisations. The film is free-standing and has that mean ε, and the sunlight is AM1.5G. The sphere is far smaller than the wavelength, and a value for a range is a mean over photon energy. The dip is the lowest clear local minimum from 390 to 750 nm, and its place is only rough.", "The lowest plasmon is taken as the first energy at which ε₁ rises through zero with an ε₂ under 2, or under 5 if that zero is sharp. The strongest peak of energy loss can lie far higher. Over 8 eV ε₁ often grazes zero, so the plasmon can be many eV wide, and another zero could have counted. Its energy hasn't been tested against measurement."], "structure": {"cell": {"a": 6.005, "c": 5.975}, "sites": [["V", "2a", 0, 0, 0], ["V", "8f", 0.25, 0.25, 0.25], ["Mo", "2b", 0, 0, 0.5], ["Ru", "4c", 0, 0.5, 0]], "relaxed_in": "r²SCAN", "starting_structure": "a calculated one from the Alexandria database"}, "values": {"unscreened_plasma_energy_of_free_electrons_eV": 5.33, "least_unscreened_plasma_energy_over_polarisations_eV": 5.27, "polarisation_of_plasmon_and_onset": "none, as they are those of the mean ε", "lowest_plasmon_eV": 10.89, "interband_onset_eV": null, "reflectance_percent": {"450 nm": 59, "550 nm": 60, "633 nm": 64, "650 nm": 64}, "permittivity_at_633_nm": {"ε1": -1.7, "ε2": 36}, "dip_in_reflectance": {"wavelength_nm": 440, "reflectance_percent": 59}, "interband_ε2": {"0.5 eV": 63, "0.75 eV": 81, "1 eV": 53, "1.25 eV": 42, "1.5 eV": 42, "2 eV": 35, "3 eV": 32, "5 eV": 13}, "plasmonic_quality_−ε1/ε2_at_633_nm": 0.05, "colour_CIELAB": {"L*": 82, "a*": 2, "b*": 1, "C*": 2}, "sunlight_absorbed_by_an_opaque_piece_percent": 35, "daylight_through_a_10_nm_film_percent": 13, "width_of_hyperbolic_range_eV": 0.0, "absorption_of_a_small_sphere_in_water_um2_per_um3": {"400 to 700 nm": 8.1, "700 to 1350 nm": 3.2}, "mean_interband_ε2_from_800_to_2500_nm": 56}, "ground_state": {"method": "r²SCAN", "program": "dft", "energy_above_hull_meV_per_atom": 5, "magnetic_order": "none"}, "notes_on_the_results": {"notes": ["The free electrons' plasma energy is 5.33 eV (5.3 across c and 5.4 along c). The mean ε₁ first rises through zero at 1.29 eV, but with an ε₂ of 43 that is too damped to count as a plasmon. The lowest zero that is sharp, or has little loss, is the plasmon at 10.89 eV.", "Up to 8 eV, the mean ε₂ of the transitions between bands has a local peak of 4.1 at 7.6 eV. It is already over 1 at 0.3 eV, the lowest energy that is looked at, so no onset is given. A clear window, in which it stays under 1 just above the plasmon, is looked for only where the plasmon lies under 5 eV.", "At 633 nm, by axis, ε is −3.2 + 37i across c and 1.4 + 34i along c. Depending on the polarisation, it reflects 65% across c and 61% along c, a contrast of 3 points by the unrounded values.", "The absorption of a small sphere of it in water has no strong, clear peak between 0.5 and 5 eV, but rises to 36 μm² per μm³ by 5 eV. The sphere's plasmon needs ε₁ near −3.5 and a small ε₂.", "From 2.51 eV to 3.05 eV, ε₁ is negative for one polarisation and positive for another, and that is the widest of several such stretches. But to count as hyperbolic it has to be larger in size than ε₂ in both, and no such range is 0.05 eV wide. Within that stretch it comes nearest at 2.88 eV, where ε is 4.5 + 29i across c and −5.6 + 33i along c."]}, "run_times": {"this_property": ["r²SCAN single point with independent-particle optics (8 atoms, 500 k-points, 132 bands, k·p interpolation between the k-points): 90 s on 4 vCPUs (AMD EPYC)."]}}